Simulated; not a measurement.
{"formula": "C14H8Cl2N4", "space_group": "P2_1/c", "property": "effective masses", "method": {"name": "r²SCAN+rVV10 without spin–orbit coupling or phonons, as the bare bands' conductivity masses, averaged over each edge's carriers at 300 K", "program": "The DFT code and BoltzTraP2 26.3.1"}, "notes": ["A carrier's mass is the harmonic mean over directions.", "The distance to the next band is the least at one k-point, among the states within 0.1 eV of the edge.", "A density-of-states mass gives the effective density of states at 300 K, and can lie under the conductivity mass where a band isn't parabolic.", "Values are capped at 50 mₑ. A heavier mass is only rough, and the interpolation's noise can make it far too light.", "Coordinates of k are in the reciprocal axes of the conventional cell."], "caution": "Some of these results are doubtful; see the notes after them.", "structure": {"cell": {"a": 3.673, "b": 13.864, "c": 12.055, "beta": 99.55}, "sites": [["C", "4e", 0.0336, 0.1952, 0.1003], ["C", "4e", 0.0426, 0.2394, 0.2042], ["C", "4e", 0.1649, 0.1019, 0.0937], ["C", "4e", 0.1769, 0.1889, 0.3015], ["C", "4e", 0.2906, 0.051, 0.1917], ["C", "4e", 0.295, 0.0931, 0.2975], ["C", "4e", 0.4095, 0.0423, 0.4043], ["H", "4e", 0.0573, 0.6875, 0.7918], ["H", "4e", 0.0778, 0.7342, 0.4757], ["H", "4e", 0.1723, 0.0685, 0.0131], ["H", "4e", 0.1841, 0.2219, 0.3833], ["N", "4e", 0.2857, 0.5479, 0.9152], ["N", "4e", 0.3783, 0.5911, 0.0126], ["Cl", "4e", 0.4597, 0.9354, 0.1787]], "relaxed_in": "r²SCAN+rVV10", "starting_structure": "a measured one from the Crystallography Open Database"}, "values": {"electron_mass_mₑ": 14, "electron_masses_by_direction_mₑ": {"along a": 4.7, "normal to the ab plane": "over 50", "along b": "over 50"}, "electron_density_of_states_mass_mₑ": 13, "effective_density_of_conduction_states_at_300_K_per_cm3": 1.1e+21, "conduction_bottom_at": "zone-boundary point k = (0, 0.5, 0.5)", "distance_to_the_next_conduction_band_eV": 0.0, "hole_mass_mₑ": "over 50", "hole_masses_by_direction_mₑ": {"along b": "over 50", "at 2° from the normal to the ab plane": "over 50", "at 2° from a": "over 50"}, "hole_density_of_states_mass_mₑ": 19, "effective_density_of_valence_states_at_300_K_per_cm3": 2e+21, "valence_top_at": "zone-boundary point k = (0.5, 0, 0)", "distance_to_the_next_valence_band_eV": 0.0}, "ground_state": {"method": "r²SCAN+rVV10", "program": "dft", "energy_above_hull_meV_per_atom": 416, "magnetic_order": "none"}, "notes_on_the_results": {"notes": ["Electrons, whose edge lies at the zone-boundary point k = (0, 0.5, 0.5): 4.66 mₑ along a, 5200 normal to the ab plane and 17000 along b, with a harmonic mean of 14.0. Their density-of-states mass, with all bands and valleys, is 12.6 mₑ. Two bands meet at the edge, to within 5 meV.", "Holes, whose edge lies at the zone-boundary point k = (0.5, 0, 0): 50 mₑ along b, 78 at 2° from the normal to the ab plane and 140 at 2° from a, with a harmonic mean of 76. Their density-of-states mass, with all bands and valleys, is 18.6 mₑ. At the edge's own wavevector, the next band lies 0.05 eV lower. Among the states within 0.1 eV of the edge, that vertical distance falls to zero.", "HSE06 puts the conduction bottom near k = (0, 0, 0.35), so the electrons' masses may differ from these.", "HSE06 puts the valence top near k = (0, 0, 0.35), so the holes' masses may differ from these.", "The gap of these bands, 1.71 eV, is well under HSE06's with spin–orbit coupling, 2.95, so their edges may be other states than the real ones, or have other shapes.", "The remaining notes are on the crystal's structure and ground state.", "Its volume ends 6% smaller than in the measured structure from which it began. The calculation leaves out thermal and zero-point expansion.", "In our tests on crystals of molecules, so narrow a gap in r²SCAN+rVV10 was typically 25 to 40% narrower than HSE06's, which may itself be too narrow."], "on_the_method": {"known_error": "We have no test on crystals of molecules or on bands as narrow as its electrons' and holes', whose masses depend strongly on the functional, and whose real carriers often hop as small polarons."}}, "run_times": {"this_property": ["r²SCAN+rVV10 single point with band energies, 5 runs (56 atoms, 16 k-points): from 8 s (bands at 2 k-points) to 72 s (bands at 320 k-points) on 16 vCPUs, summing to 2.9 min.", "BoltzTraP2, band interpolation and Boltzmann transport (56 atoms, 6 bands, 93 irreducible k-points): 2 s on 4 vCPUs (Intel Xeon).", "Together these used 47 vCPU-minutes."]}}